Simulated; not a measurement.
{"property": "migration barrier of a dopant or an impurity", "host": "SnO2", "host_structure": "rutile", "guest": "Ga", "defect": "interstitial Ga", "charge": 3, "unpaired_electrons": 0, "choice_of_charge": "A rough first look in r²SCAN tried the charges +3 and +1, and set aside +1, for which it had no lowest form that held its carriers. This one was taken as the only one left. It needn't be the stable one at a given Fermi level.", "definition": "The highest point of the lowest path that was found on which the guest can travel without end in at least one direction, counted from the defect's lowest form (a form is a relaxed local minimum), at a fixed charge and spin. As for diffusion in equilibrium, the path needn't pass through that form, though a guest that starts there has to get out of it first. The guest may take a host atom's site while that atom stays beside it (within 3.3 Å for the lowest form, unless the path has a lower one, and about 4.7 Å on the way, or 0.3 Å more in the larger cell). It leaves out the energy to form the defect, and any trapping at others.", "method": "Plane-wave PAW DFT in our DFT code, on the host's r²SCAN lattice, with the supercell fixed and all atoms free. Forms were relaxed from many starts and joined by climbing-image elastic bands, in r²SCAN at 420 eV, in 72 sites with one mean-value k-point. The search then went on from its low forms and hops in 270 sites with one mean-value k-point. In all it took 52 relaxations and 27 bands in r²SCAN. r²SCAN's barrier is from single points on the deciding structures, at 520 eV with 2×2×2 k-points. HSE06's adds to each of those the change from r²SCAN to HSE06 in the 72-site cell, where both relaxed the forms and the bands. HSE06 had no search of its own. The barrier has no spin polarisation. Single points at 420 eV, with the searches' k-points, then tested the lowest form and the highest saddle against r²SCAN's triplet and, if that lay under 2.5 eV above, against a start with opposite spins. Warnings about magnetism can come from those. A charged cell has a uniform background, and no correction, which would nearly cancel in a barrier. There is no zero-point, thermal, spin–orbit or added dispersion term.", "known_errors": "Against measured barriers of interstitials, r²SCAN missed 13 in covalent semiconductors, mostly silicon, by 0.11 eV on average (at worst 0.75 too low); 5 of H, Li and He in TiO₂, SnO₂ and In₂O₃ by 0.42 eV on average (at worst 1.15 too low); and 10 loosely measured ones, most in nitrides, by 0.43 eV on average (at worst 1.15 too low). HSE06 did about as well. None was of a halogen or in HfO₂, ZrO₂ or Al₂O₃, and a measured barrier can include trapping or be along a harder direction. The search can miss a lower form or path. A second one, with other random starts and twice the effort, moved 3 of 97 barriers by over 0.1 eV. VASP, on the same structures, came within 0.02 eV of 18 r²SCAN barriers of closed-shell defects in hosts with a gap, on average, and 0.11 at worst.", "migration_barrier_eV": {"r2SCAN": 0.14, "HSE06": 0.11}, "r2SCAN_barrier_is_for_travel": "along [0 0 1]", "directions": {"about": "These are r²SCAN's as relaxed, and those by extent count from form A. Directions and planes are in the conventional cell, and stand for their equivalents, which together may span more dimensions than one path does. All but the lowest had a lighter search, and so are upper bounds.", "r2SCAN_barriers_by_extent_of_travel_eV": {"along [0 0 1]": 0.15, "in all three dimensions": 2.01}}, "path": {"about": "Structures and energies here are r²SCAN's as relaxed, before the final single points, and energies count from form A. A letter stands for all of a form's copies by symmetry, and a hop may be taken either way. Up to five of the lowest forms are listed, with those on the path. Other atoms than those named may lie well off their sites.", "forms": {"A": {"r2SCAN_energy_eV": 0.0, "is": "Ga between the sites. Nearest to the guest are 2 O at 1.85 Å and 4 O at 2.06 to 2.07 Å."}}, "hops": [{"hop": 1, "between": ["A", "A"], "largest_moves": "Ga by 1.6 Å", "r2SCAN_energies_along_it_eV": [0.0, 0.11, 0.15, 0.11, 0.0], "is_the_highest": true}], "a_sequence_of_hops_that_repeats": [1], "at_the_highest_saddle": "Nearest to the guest are 4 O at 1.84 Å."}, "r2SCAN_as_relaxed_by_sites_in_the_supercell_eV": {"72": 0.16, "270": 0.15, "72, for the larger cell's form and saddle": 0.15}, "structures": {"about": "The cells are the host's r²SCAN ones. The atoms are those within 4.5 Å of the guest, in Å from it, as r²SCAN relaxed them. The saddle needn't lie beside the lowest form.", "space_group": "P4_2/mnm (136)", "conventional_cell_ang": [[4.76, 0.0, 0.0], [0.0, 4.76, 0.0], [0.0, 0.0, 3.2]], "supercell_ang": [[14.28, 0.0, 0.0], [0.0, 14.28, 0.0], [0.0, 0.0, 16.002]], "lowest_form": ["Ga 0.00 0.00 0.00", "O -1.02 -1.54 0.00", "O 1.02 1.54 0.01", "O -1.30 0.79 -1.40", "O 1.30 -0.79 -1.40", "O 1.30 -0.79 1.41", "O -1.30 0.79 1.41", "Sn 2.73 0.05 0.01", "Sn -2.73 -0.05 0.01", "Sn -0.01 2.53 -1.63", "Sn 0.01 -2.53 -1.63", "Sn -0.01 2.53 1.64", "Sn 0.01 -2.53 1.64", "O -0.93 3.32 0.01", "O 0.93 -3.32 0.01", "O 0.89 1.47 -3.15", "O -0.89 -1.47 -3.15", "O -0.89 -1.47 3.16", "O 0.89 1.47 3.16", "O 3.34 0.94 -1.65", "O -3.34 -0.94 -1.65", "O 3.34 0.94 1.66", "O -3.34 -0.94 1.66", "Sn -2.35 -0.02 -3.20", "Sn 2.35 0.01 -3.20", "Sn -2.34 -0.01 3.21", "Sn 2.35 0.01 3.21", "O -3.89 1.52 0.01", "O 3.89 -1.53 0.00", "O 1.47 3.88 -1.59", "O -1.47 -3.88 -1.59", "O 1.47 3.88 1.60", "O -1.47 -3.88 1.60"], "highest_saddle": ["Ga 0.00 0.00 0.00", "O -1.41 0.92 0.73", "O 1.41 -0.92 0.73", "O 0.92 1.41 -0.73", "O -0.92 -1.41 -0.73", "Sn -0.03 2.68 0.86", "Sn 0.03 -2.68 0.86", "Sn -2.68 -0.03 -0.87", "Sn 2.68 0.03 -0.87", "O 0.87 1.46 2.30", "O -0.87 -1.46 2.30", "O -1.46 0.87 -2.30", "O 1.46 -0.87 -2.30", "Sn -2.41 -0.03 2.42", "Sn 2.41 0.03 2.42", "Sn -0.03 2.41 -2.43", "Sn 0.03 -2.41 -2.43", "O -3.32 -0.93 0.81", "O 3.32 0.93 0.81", "O -0.93 3.32 -0.81", "O 0.93 -3.32 -0.81", "O -1.51 -3.91 0.80", "O 1.51 3.91 0.80", "O 3.91 -1.51 -0.80", "O -3.91 1.51 -0.80", "O -0.98 3.34 2.47", "O 0.98 -3.34 2.47", "O 3.34 0.98 -2.47", "O -3.34 -0.98 -2.47", "O -1.43 0.89 3.97", "O 1.43 -0.89 3.97", "O 0.89 1.43 -3.97", "O -0.89 -1.43 -3.97"]}, "warnings_in_any_run_including_those_set_aside": {"cutoff_below_recommended": "The cutoff of 420 eV is below the recommended 500 eV.", "neb_end_point": "The last end point is at least 0.087 eV higher than another geometry on the same side of the energy maximum, so the barrier from this end point is underestimated.", "lost_moment": "An atom or the cell lost its initial magnetic moment."}, "run_times": ["a first look at one charge, with several r²SCAN relaxations side by side, in our DFT code (73 atoms): 143 s on 16 vCPUs (AMD EPYC).", "a stretch of the search, which is many r²SCAN relaxations and elastic bands, in our DFT code, 2 runs (73 to 271 atoms): 1,633 to 3,667 s each on 16 vCPUs (AMD EPYC).", "r²SCAN single point, in our DFT code, 2 runs (73 atoms): 15 to 16 s each on 16 vCPUs (AMD EPYC).", "r²SCAN single point, at the higher cutoff and on the finer mesh, in our DFT code, 2 runs (271 atoms): 353 to 361 s each on 16 vCPUs (AMD EPYC).", "relaxations in r²SCAN and then in HSE06, in our DFT code (73 atoms): 58 s on 16 vCPUs (AMD EPYC).", "elastic bands in r²SCAN and then in HSE06, with their ends' relaxations, in our DFT code (73 atoms): 236 s on 16 vCPUs (AMD EPYC).", "HSE06 single point, in our DFT code (73 atoms): 43 s on 16 vCPUs (AMD EPYC).", "r²SCAN single points that test a closed shell against spin-polarised states, in our DFT code, 3 runs (73 to 271 atoms): 38 to 641 s each on 16 vCPUs (AMD EPYC)."]}